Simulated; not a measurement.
{"formula": "C9H11Br2NO2", "space_group": "P-1", "property": "spin–orbit splittings at the band edges", "method": {"name": "r²SCAN with spin–orbit coupling", "program": "dft", "known_error": "In our tests on 11 semiconductors with no atom heavier than tellurium, r²SCAN's split-off energies were typically 5% under the measured ones (in Carrier and Wei, arXiv:cond-mat/0403409), while its gaps are usually too narrow, and its spin splittings have had only one test against measurement (Sakano et al., arXiv:1205.3005)."}, "notes": ["The bands, and so the gap, were made self-consistent with spin–orbit coupling, with no atom moved.", "The crystal has an inversion, which with time reversal keeps every level twofold, so no band's spins are split.", "Coordinates of k are in the reciprocal axes of the conventional cell.", "The remaining notes are on the crystal's structure and ground state.", "In a crystal of molecules, the gap in r²SCAN+rVV10 was typically 35 to 45% narrower than by G₀W₀ in our tests."], "values": {"r²SCAN_gap_without_the_coupling_eV": 2.91, "r²SCAN_gap_with_the_coupling_eV": 2.91, "valence_top_at": "zone-boundary point k = (−0.5, 0.5, 0.5)", "conduction_bottom_at": "zone-boundary point k = (−0.5, 0.5, 0.5)", "valence_spin_splitting_meV": 0, "valence_spin_splitting_coefficient_α_eV_Å": 0, "conduction_spin_splitting_meV": 0, "conduction_spin_splitting_coefficient_α_eV_Å": 0}, "structure": {"cell": {"a": 6.419, "b": 8.151, "c": 10.263, "alpha": 100.39, "beta": 96.89, "gamma": 112.48}, "sites": [["C", "2i", -0.0025, 0.2586, 0.2666], ["C", "2i", 0.0373, 0.1708, 0.6833], ["C", "2i", 0.0642, 0.0986, 0.2151], ["C", "2i", 0.1405, 0.0209, 0.3338], ["C", "2i", 0.1794, 0.2245, 0.8266], ["C", "2i", 0.2331, 0.8344, 0.6974], ["C", "2i", 0.3509, 0.0067, 0.8144], ["C", "2i", 0.4376, 0.3276, 0.8427], ["C", "2i", 0.5118, 0.1796, 0.7791], ["H", "2i", 0.0437, 0.7382, 0.338], ["H", "2i", 0.1092, 0.2946, 0.8975], ["H", "2i", 0.1441, 0.1651, 0.6081], ["H", "2i", 0.1851, 0.0987, 0.0452], ["H", "2i", 0.2064, 0.8708, 0.6009], ["H", "2i", 0.3303, 0.7506, 0.6874], ["H", "2i", 0.3082, 0.7867, 0.1796], ["H", "2i", 0.4397, 0.9762, 0.8978], ["H", "2i", 0.4834, 0.4439, 0.7967], ["H", "2i", 0.4912, 0.1609, 0.6695], ["H", "2i", 0.5165, 0.3789, 0.9506], ["O", "2i", 0.2424, 0.1358, 0.1454], ["O", "2i", 0.316, 0.1011, 0.4185], ["N", "2i", 0.1566, 0.0485, 0.861], ["Br", "2i", 0.0538, 0.6336, 0.887], ["Br", "2i", 0.2303, 0.4552, 0.4102]], "relaxed_in": "r²SCAN+rVV10", "starting_structure": "a measured one from the Crystallography Open Database"}, "ground_state": {"method": "r²SCAN+rVV10", "program": "dft", "energy_above_hull_meV_per_atom": 268, "magnetic_order": "none"}, "notes_on_the_results": {"notes": ["Without the coupling, neither edge is a threefold level that lies clear of the other bands, so no split-off energy is given."]}, "run_times": {"this_property": ["r²SCAN single point, 2 runs (50 atoms): 6 s (24 k-points) and 20 s (96 k-points) on 16 vCPUs (AMD EPYC).", "r²SCAN single point with band energies, 2 runs (50 atoms, 24 k-points): 13 s (bands at 40 k-points) and 25 s (bands at 91 k-points) on 16 vCPUs (AMD EPYC).", "r²SCAN+SOC single point with band energies (50 atoms, 24 k-points, with a search for the band edges over many further k-points): 20 s on 16 vCPUs (AMD EPYC).", "Together these used 22 vCPU-minutes."]}}